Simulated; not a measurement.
{"material": "amorphous SiO₂/largely crystalline HfO₂ with an oxide layer of 50% Be and 50% In", "family": "dipole layers between amorphous silica and largely crystalline hafnia", "design": {"dopant": "Be", "codopant": "In", "share": 50}, "added_cations_1e14_per_cm2": {"Be": 3.63, "In": 3.63}, "method": "Learned potentials made this structure. NEP89 quenched the two films, and PET-MAD relaxed them, and then, with every mass set to 25 u, melted the middle of the stack at 5000 K, held it at 3200 K for 4.5 ps, cooled it to 1400 K in 9 ps and then to 100 K, and relaxed it. r²SCAN at 500 eV (PAW, Γ point, dipole correction) then relaxed it for up to 12 steps, towards 0.12 eV/Å. Atoms tagged 0 stayed where the potentials put them, and those tagged 2 moved as one body. The undoped stacks' and crystalline oxides' values were calculated beforehand in the DFT code, with the same PAW files. A threshold shift is the vacuum step of a blank, which is the same stack with a layer of HfO₂, less this stack's.", "check_against_measurements": "This method missed its check: for six elements, differences between mean shifts were 0.32 V off, where 0.25 was allowed and predicting no change gives 0.44. That supports a large change's direction, and not its size. The other quantities are unchecked. No measured shift was compared for Be. No measured shift was compared for In.", "limits": "There is no silicon channel, gate metal or fixed charge, and the layer was put at the interface by hand. The potentials have no explicit long-range electrostatics. PET-MAD's energies favour large dipoles more than r²SCAN's do, so it probably exaggerates differences between layers. The slab's free faces can set its gap. The melt's height is fixed by an assumed volume for each oxide, which the added thickness mostly repeats.", "note": "This is one small glass. Its step scatters from glass to glass by 0.6 to 1.2 V, depending on the layer, so only the mean of many is a prediction. A state's shares are as the DFT code divides it among the atoms, and another division would give other shares.", "zero_of_the_shifts": "The blank only adds HfO₂ to HfO₂, which should shift nothing, yet its vacuum step lies 0.26 ± 0.05 V from that of the stack with no layer, for an unknown cause. So the zero of these shifts is unsure by about that much, and those from the blank were mostly more negative than the measured ones. This layer's mean shift is negative from the blank and positive from the stack with no layer, so the calculation doesn't show which way it moves a threshold.", "threshold_shift_of_all_cells_V": {"mean": -0.078, "standard_error": 0.077, "cells": 125, "mean_from_the_stack_with_no_layer": 0.182}, "r2SCAN": {"vacuum_step_hafnia_less_silica_eV": -1.682, "slab_gap_eV": 3.885, "highest_filled_state_shares": {"O": 0.95, "Si": 0.03, "Hf": 0.0, "Be": 0.02, "In": 0.0}, "lowest_empty_state_shares": {"O": 0.54, "Si": 0.01, "Hf": 0.15, "Be": 0.02, "In": 0.29}, "threshold_shift_V": 0.655, "largest_force_left_eV_per_angstrom": 0.647, "dopants": {"Be": {"effective_coordination_number": 3.13, "oxygen_bond_angstrom": 1.561, "share_of_its_oxygens_on_Si": 0.67, "share_of_its_oxygens_on_Hf": 0.58}, "In": {"effective_coordination_number": 4.99, "oxygen_bond_angstrom": 2.117, "share_of_its_oxygens_on_Si": 0.19, "share_of_its_oxygens_on_Hf": 0.88}}, "Si_O_Si_bridges": 41, "oxygens_on_one_Si": 15, "O_O_bonds": 0}, "structure_from_the_learned_potentials": {"cell_angstrom": [10.5, 10.5, 28.0], "elements": "O Si O Si O O O O O O Si O Si O O O O Si O Si O O O Si O O Si O O O O Si Si Si O O Si O Si O O O O O O O Si Si Si O Si O Si Si O Si O O O O Si O Si Si O O O O O O Si O O Hf O O O O O O O Hf O O Hf O O Hf Hf Hf Hf O O O O O Hf O O O O O Hf O Hf Hf Hf O Hf O Hf Hf O O O Hf O Hf Hf O O O O Hf O O O O O O Hf O O Hf O O Hf O O Hf Hf O O O O O O O Be In O O In O Be O In O O In Be Be", "tags": "100011000101101101011011100110011111000111001110001001111000010000000100112112122211122211122211212112212121122112112112212212222112221121122211111111111111111111", "positions_angstrom": [[1.23, 3.146, 10.183], [8.499, 0.38, 6.373], [6.005, 5.307, 7.965], [9.253, 5.872, 6.908], [6.495, 0.383, 12.62], [7.011, 3.896, 9.902], [2.183, 1.842, 8.154], [8.112, 10.235, 7.816], [0.698, 2.908, 6.233], [6.325, 8.854, 9.139], [9.8, 2.844, 7.08], [0.104, 5.56, 10.093], [0.98, 1.814, 9.273], [5.594, 0.103, 7.347], [2.342, 2.077, 12.656], [4.758, 9.633, 11.013], [1.512, 9.627, 7.822], [5.644, 8.292, 10.534], [10.091, 1.973, 8.417], [9.545, 6.754, 9.775], [4.439, 4.238, 9.717], [7.318, 10.379, 5.361], [6.457, 0.836, 9.856], [4.222, 5.376, 10.916], [6.84, 8.278, 11.658], [7.854, 5.862, 6.076], [1.434, 7.113, 6.059], [1.358, 9.443, 12.061], [2.355, 8.578, 9.812], [1.994, 0.681, 5.793], [9.397, 4.352, 7.447], [1.008, 9.274, 10.463], [1.195, 3.023, 13.345], [1.252, 4.675, 10.838], [4.093, 1.232, 14.596], [4.684, 6.985, 10.396], [5.011, 2.874, 6.158], [5.503, 6.865, 5.858], [4.252, 7.87, 5.866], [8.222, 6.199, 10.589], [6.268, 5.242, 17.248], [0.846, 0.379, 10.055], [9.069, 6.907, 8.172], [4.816, 9.271, 5.15], [10.222, 8.23, 10.224], [2.572, 5.582, 10.648], [7.304, 4.951, 11.146], [2.5, 8.381, 8.214], [2.096, 2.129, 6.549], [8.59, 2.023, 6.351], [4.773, 7.727, 14.5], [5.71, 4.23, 5.577], [5.738, 3.947, 8.842], [7.447, 3.827, 13.957], [7.982, 4.269, 12.477], [5.593, 0.532, 11.237], [0.995, 4.366, 12.441], [1.685, 7.072, 7.678], [0.053, 6.23, 5.94], [9.991, 10.393, 6.067], [1.025, 9.971, 6.292], [3.891, 4.28, 12.264], [6.66, 10.376, 8.528], [6.28, 5.552, 6.364], [3.852, 8.416, 7.332], [5.303, 1.534, 5.276], [3.381, 3.003, 6.124], [5.571, 2.79, 7.703], [1.128, 8.597, 5.464], [7.737, 2.246, 14.31], [5.718, 0.02, 5.724], [2.946, 6.941, 5.373], [9.995, 5.239, 17.171], [8.178, 4.214, 17.122], [6.356, 9.246, 21.03], [4.653, 0.085, 19.217], [1.885, 3.193, 14.893], [6.353, 4.0, 21.032], [8.075, 0.193, 18.998], [8.106, 3.673, 22.842], [8.105, 8.925, 22.843], [4.604, 5.114, 21.325], [10.311, 2.284, 13.527], [0.995, 0.161, 19.194], [10.049, 6.55, 18.666], [9.854, 9.248, 21.027], [1.112, 1.231, 22.79], [8.104, 10.362, 21.317], [2.825, 6.342, 18.732], [2.87, 1.335, 18.638], [6.216, 6.594, 18.728], [9.858, 1.273, 20.836], [4.606, 1.231, 22.789], [2.852, 4.001, 21.032], [1.409, 10.376, 14.351], [4.591, 6.23, 14.018], [4.606, 10.361, 21.318], [1.167, 2.534, 18.429], [1.103, 3.671, 22.85], [6.359, 8.201, 14.486], [9.907, 0.238, 16.87], [6.355, 6.524, 20.84], [2.854, 7.777, 22.422], [2.826, 10.237, 17.35], [2.854, 2.524, 22.417], [2.984, 0.007, 13.19], [9.855, 2.527, 22.418], [2.898, 5.008, 17.198], [4.646, 3.959, 17.478], [1.1, 8.924, 22.844], [1.105, 5.112, 21.325], [9.812, 1.58, 18.552], [5.891, 0.293, 16.999], [2.857, 1.278, 20.83], [8.06, 2.76, 18.731], [4.622, 9.207, 17.515], [4.6, 3.671, 22.846], [6.36, 1.475, 18.686], [7.461, 9.246, 13.255], [9.858, 3.996, 21.031], [8.098, 1.234, 22.787], [1.117, 5.341, 19.29], [1.111, 6.484, 22.794], [1.103, 10.364, 21.317], [3.964, 8.899, 13.654], [2.859, 6.527, 20.838], [2.853, 9.252, 21.035], [9.854, 6.523, 20.84], [8.107, 6.483, 22.796], [1.423, 7.571, 18.123], [6.083, 1.449, 15.181], [6.353, 1.274, 20.831], [4.606, 8.921, 22.843], [6.356, 7.775, 22.422], [4.442, 1.558, 11.618], [8.133, 5.695, 19.012], [9.855, 7.78, 22.419], [4.623, 5.228, 19.188], [3.372, 2.41, 16.828], [6.353, 2.526, 22.415], [8.107, 5.113, 21.322], [4.605, 6.481, 22.8], [9.44, 9.658, 13.521], [6.568, 8.278, 17.781], [6.302, 2.73, 16.782], [9.632, 2.712, 16.714], [9.508, 8.212, 17.712], [7.619, 10.467, 15.234], [3.075, 2.192, 15.338], [0.884, 9.4, 17.471], [4.244, 7.98, 16.036], [8.108, 4.638, 15.184], [1.084, 3.864, 16.784], [4.355, 7.713, 18.837], [3.647, 2.772, 12.081], [4.652, 2.619, 18.958], [9.494, 1.095, 14.905], [5.846, 5.38, 11.737], [5.81, 3.745, 14.09], [8.029, 9.53, 17.102], [4.985, 4.915, 13.288], [0.441, 9.723, 13.305]]}, "structure_after_r2SCAN": {"cell_angstrom": [10.5, 10.5, 28.0], "elements": "O Si O Si O O O O O O Si O Si O O O O Si O Si O O O Si O O Si O O O O Si Si Si O O Si O Si O O O O O O O Si Si Si O Si O Si Si O Si O O O O Si O Si Si O O O O O O Si O O Hf O O O O O O O Hf O O Hf O O Hf Hf Hf Hf O O O O O Hf O O O O O Hf O Hf Hf Hf O Hf O Hf Hf O O O Hf O Hf Hf O O O O Hf O O O O O O Hf O O Hf O O Hf O O Hf Hf O O O O O O O Be In O O In O Be O In O O In Be Be", "tags": "100011000101101101011011100110011111000111001110001001111000010000000100112112122211122211122211212112212121122112112112212212222112221121122211111111111111111111", "positions_angstrom": [[1.215, 3.213, 10.067], [8.499, 0.38, 6.373], [6.005, 5.307, 7.965], [9.253, 5.872, 6.908], [6.647, 0.477, 12.654], [7.07, 3.94, 9.794], [2.183, 1.842, 8.154], [8.112, 10.235, 7.816], [0.698, 2.908, 6.233], [6.131, 8.939, 9.207], [9.8, 2.844, 7.08], [0.056, 5.614, 10.134], [0.98, 1.832, 9.25], [5.594, 0.103, 7.347], [2.717, 1.957, 12.216], [4.726, 9.954, 11.2], [1.512, 9.627, 7.822], [5.516, 8.462, 10.644], [10.091, 1.973, 8.417], [9.56, 6.836, 9.745], [4.439, 4.35, 9.685], [7.318, 10.379, 5.361], [6.683, 0.807, 9.855], [4.2, 5.476, 10.89], [6.728, 8.39, 11.713], [7.854, 5.862, 6.076], [1.434, 7.113, 6.059], [1.445, 9.405, 12.013], [2.407, 8.627, 9.803], [1.994, 0.681, 5.793], [9.397, 4.352, 7.447], [1.044, 9.321, 10.422], [1.492, 2.774, 12.941], [1.244, 4.706, 10.761], [4.321, 1.088, 14.161], [4.555, 7.155, 10.573], [5.011, 2.874, 6.158], [5.503, 6.865, 5.858], [4.252, 7.87, 5.866], [8.177, 6.398, 10.489], [6.69, 5.453, 16.713], [0.871, 0.417, 10.062], [9.069, 6.907, 8.172], [4.816, 9.271, 5.15], [10.265, 8.296, 10.16], [2.548, 5.633, 10.6], [7.347, 5.072, 10.949], [2.5, 8.381, 8.214], [2.096, 2.129, 6.549], [8.59, 2.023, 6.351], [4.914, 7.606, 14.528], [5.71, 4.23, 5.577], [5.738, 3.947, 8.842], [7.696, 3.966, 13.628], [8.176, 4.382, 12.151], [5.818, 0.772, 11.244], [1.082, 4.225, 12.335], [1.685, 7.072, 7.678], [0.053, 6.23, 5.94], [9.991, 10.393, 6.067], [1.025, 9.971, 6.292], [3.937, 4.404, 12.238], [6.66, 10.376, 8.528], [6.28, 5.552, 6.364], [3.852, 8.416, 7.332], [5.303, 1.534, 5.276], [3.381, 3.003, 6.124], [5.571, 2.79, 7.703], [1.128, 8.597, 5.464], [8.068, 2.406, 13.881], [5.718, 0.02, 5.724], [2.946, 6.941, 5.373], [10.406, 5.416, 16.629], [8.558, 4.426, 16.684], [6.779, 9.487, 20.427], [5.051, 0.31, 18.645], [2.112, 2.955, 14.498], [6.776, 4.24, 20.428], [8.472, 0.388, 18.474], [8.529, 3.914, 22.239], [8.528, 9.166, 22.24], [5.026, 5.354, 20.722], [10.761, 1.774, 13.008], [1.452, 0.376, 18.58], [10.519, 6.79, 18.065], [10.277, 9.488, 20.424], [1.535, 1.472, 22.187], [8.527, 10.603, 20.714], [3.302, 6.694, 18.027], [3.278, 1.535, 18.06], [6.624, 6.807, 18.176], [10.28, 1.514, 20.233], [5.029, 1.472, 22.186], [3.275, 4.241, 20.429], [1.576, 9.961, 14.4], [4.921, 6.099, 14.088], [5.029, 10.602, 20.715], [1.61, 2.768, 17.87], [1.526, 3.912, 22.247], [6.389, 8.356, 14.6], [10.299, 0.441, 16.467], [6.778, 6.764, 20.237], [3.277, 8.018, 21.819], [3.293, 10.443, 16.754], [3.277, 2.765, 21.814], [3.128, -0.275, 13.058], [10.278, 2.768, 21.815], [3.271, 5.162, 16.606], [5.062, 4.182, 16.875], [1.523, 9.165, 22.241], [1.528, 5.353, 20.722], [10.299, 1.771, 18.068], [6.216, 0.519, 16.479], [3.28, 1.518, 20.227], [8.524, 2.972, 18.248], [5.055, 9.413, 17.099], [5.023, 3.912, 22.243], [6.785, 1.739, 18.111], [7.598, 9.225, 13.264], [10.281, 4.237, 20.428], [8.52, 1.475, 22.184], [1.61, 5.64, 18.67], [1.534, 6.725, 22.191], [1.526, 10.604, 20.714], [4.006, 8.62, 13.591], [3.282, 6.768, 20.234], [3.276, 9.492, 20.432], [10.277, 6.764, 20.237], [8.529, 6.724, 22.192], [1.817, 7.894, 17.598], [6.364, 1.555, 14.686], [6.776, 1.515, 20.228], [5.029, 9.162, 22.24], [6.778, 8.016, 21.819], [5.123, 2.151, 11.358], [8.559, 5.923, 18.444], [10.278, 8.02, 21.816], [5.008, 5.479, 18.563], [3.888, 2.553, 16.25], [6.776, 2.767, 21.812], [8.53, 5.354, 20.719], [5.028, 6.721, 22.196], [9.564, 9.144, 13.332], [6.968, 8.507, 17.272], [6.787, 2.926, 16.313], [10.03, 2.915, 16.171], [9.992, 8.285, 16.851], [8.017, 10.657, 14.867], [3.397, 2.13, 14.896], [1.378, 9.564, 16.565], [4.27, 7.764, 16.061], [8.411, 4.845, 14.741], [1.484, 4.082, 16.247], [4.858, 8.017, 18.546], [3.948, 2.885, 11.851], [5.074, 2.864, 18.392], [9.761, 1.454, 14.687], [5.911, 5.455, 11.61], [6.058, 3.754, 13.822], [8.503, 9.682, 16.683], [5.183, 4.938, 13.103], [0.532, 9.442, 13.302]]}, "run_times": ["melt and quench of 2 cells with the learned potential PET-MAD, 64 runs (162 atoms): 2,107 to 5,176 s each on 4 vCPUs (AMD EPYC, Intel Xeon).", "r²SCAN relaxation, 128 runs (162 atoms): 114 to 849 s each on 16 vCPUs (AMD EPYC, Intel Xeon).", "HSE06 single point, 4 runs (162 atoms): 663 to 802 s each on 16 vCPUs (Intel Xeon)."]}